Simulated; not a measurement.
{"formula": "Zr4Al3C6", "space_group": "P6_3/mmc", "property": "surface energy and work function", "of": {"face": "(0 0 0 1)", "terminations": ["Al, with C at 0.69 Å beneath it as cut", "AlC, with Al at 2.01 Å beneath it as cut"]}, "method": {"name": "r²SCAN on a slab", "program": "dft", "known_error": "In our r²SCAN tests, work functions were 0.2 eV too low on average and up to 0.7 (37 faces of 16 crystals), and five elements' mean surface energies within 21% of measurement; compounds' are untested."}, "notes": ["The surface stress is rough: in our test on one face of a metal, it went from 0.8 to 1.9 N/m with the mesh and the thickness.", "The cut breaks 10.3 Al–C (2.01 Å) bonds per nm², besides 10.3 Al–C (2.70 Å) contacts, for the two new faces together.", "The slab's two sides differ, so its energy and stress are their means, and any pair of numbers is in the order of the terminations.", "The slab is bare and stoichiometric. A learned potential (PET-OMat) chose its cut and starting positions, from which r²SCAN relaxed it, with its middle held. A reconstruction may have been missed, and no other thickness was tried."], "structure": {"cell": {"a": 3.348, "c": 33.048}, "sites": [["Zr", "4e", 0, 0, 0.1206], ["Zr", "4f", "1/3", "2/3", 0.0401], ["Al", "2c", "1/3", "2/3", 0.25], ["Al", "4f", "1/3", "2/3", 0.6893], ["C", "2a", 0, 0, 0], ["C", "2d", "1/3", "2/3", 0.75], ["C", "4f", "1/3", "2/3", 0.1684], ["C", "4f", "1/3", "2/3", 0.5832]], "relaxed_in": "r²SCAN", "starting_structure": "a calculated one from the Materials Project", "slab": {"atoms": 26, "thickness_A": 33.0, "surface_cell": {"a": 3.35, "b": 3.35, "gamma": 120.0}}}, "values": {"mean_surface_energy_J_per_m2": 1.82, "work_function_eV": [2.69, 4.46], "mean_tensile_surface_stress_averaged_over_directions_N_per_m": 2.6, "outer_atoms_move_out_from_slab_middle_A": [{"Al": -0.05}, {"Al": 0.2, "C": 0.01}]}, "ground_state": {"method": "r²SCAN", "program": "dft", "energy_above_hull_meV_per_atom": 0, "magnetic_order": "none"}, "run_times": {"this_property": ["The learned potential PET-OMat, first guess at the structure, which DFT may not use (26 atoms): 12 s on 4 vCPUs (Intel Xeon).", "The learned potential PET-OMat, screening and relaxations of candidate slabs, 4 runs: from 1.7 min (at most 112 atoms, 1 face) to 5.4 min (at most 200 atoms, 7 faces) on 16 vCPUs (AMD EPYC), summing to 11 min.", "r²SCAN relaxation in a fixed cell (26 atoms, 121 k-points, cell with vacuum, 5 steps): 24 s on 16 vCPUs (Intel Xeon).", "r²SCAN single point, 2 runs (26 atoms): 53 s (578 k-points) and 71 s (289 k-points, cell with vacuum) on 4 vCPUs (Intel Xeon 6975P-C).", "r²SCAN relaxation in a fixed cell, 3 runs (104 atoms, 22 k-points, cell with vacuum): from 3.0 min (6 steps) to 3.9 min (7 steps) on 16 vCPUs (AMD EPYC), summing to 10 min.", "r²SCAN single point, 5 runs: from 68 s (26 atoms, 782 k-points) to 3.2 min (104 atoms, 34 k-points, cell with vacuum) on 16 vCPUs, summing to 12 min.", "Together these used 9.3 vCPU-hours.", "These runs were for 4 cuts of its faces together."]}}